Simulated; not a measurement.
{"formula": "PbTe", "space_group": "Fm-3m", "property": "point defect", "of": {"defect": "Tm on Pb's site"}, "method": {"name": "r²SCAN+rVV10 supercell at one k-point, searched from several starting structures in PBEsol, corrected for its size, and set against HSE06's band edges, with the 4f electrons of Tm held in the core, as many as Tm³⁺ has", "program": "VASP 6.6.1, with our DFT code for the band edges and the permittivity, and pydefect 0.10.1 for the correction", "known_error": "This sort of defect wasn't checked systematically, but donors' levels deeper than 0.1 eV were 0.4 eV from measured ones on average, and anion vacancies' 0.6 eV; any level at which the 4f shell of Tm gains or loses an electron is missing, and so is any charge that needs one; formation energies were 0.5 eV off for Schottky and Frenkel pairs, nearly all in halides, and a like calculation of neutral oxygen vacancies was 0.8 eV off."}, "notes": ["Charges from +1 to −1 were calculated, in a supercell of 54 atoms whose images lie 13.8 Å apart. There, at one mean-value k-point, away from Γ, VASP relaxed seven defect structures with PBEsol, and then, with r²SCAN+rVV10, the best at each charge that the defect held. A relaxation stops, often at its first step in the second functional, once it is predicted to gain under 4 meV more in the first or 8 meV in the second, and that gain is counted. One that runs out of steps may have up to 50 meV left. The size correction (after Kumagai and Oba) uses a static permittivity of over 200.", "The remaining notes are on the crystal's structure and ground state.", "The ground state's two gaps alone don't show whether spin–orbit coupling has inverted the bands.", "Without spin–orbit coupling, the gap in r²SCAN+rVV10 of a compound of Pb, Bi or Po can be far wider than the real one, as it is in PbTe and Bi₂Te₃.", "With spin–orbit coupling a gap in r²SCAN+rVV10 is usually too narrow, unless the bands are inverted, so it needn't be nearer the real one than the gap without."], "caution": "Some of these results are doubtful; see the notes after them.", "values": {"host_band_gap_eV": 1.15, "stable_charges": [1, 0], "transition_levels": [{"charges": "+1/0", "above_valence_band_eV": 1.15, "below_conduction_band_eV": 0.0, "kind": "shallow donor"}], "formation_energy_with_fermi_level_at_valence_band_top_eV": {"+1": -0.76, "0": 0.39}, "formation_energy_with_fermi_level_in_mid_gap_eV": -0.18, "growth_for_these_energies": {"favours_the_defect": "most", "chemical_potentials_from_elements_at_0_K_eV": {"Tm": -2.62, "Pb": 0.0}, "in_equilibrium_with": ["elemental Pb", "solid Tm₂Te₃ from the Materials Project"]}}, "structure": {"cell": {"a": 6.49}, "sites": [["Pb", "4a", 0, 0, 0], ["Te", "4b", 0.5, 0.5, 0.5]], "relaxed_in": "r²SCAN+rVV10", "starting_structure": "a calculated one from the Materials Project"}, "ground_state": {"method": "r²SCAN+rVV10", "program": "our DFT code", "energy_above_hull_meV_per_atom": 0, "magnetic_order": "none"}, "repeats": [{"of": "the study of a defect", "report": ["With r²SCAN+rVV10, our DFT code recomputed the charge states that are stable or nearly so, on VASP's structures, with other PAW files and elemental energies. The conditions of growth, the permittivity and HSE06's shift of the band edges weren't recomputed. Our DFT code's orbitals weren't examined, so VASP's runs decide which states count, and which of them move with a band edge. The f projector that our DFT code uses for Tm was set by agreement with VASP, so this repeat isn't wholly independent. VASP's values are in brackets. Counting from the valence-band top, it has (+1/0) shallow, under 0.01 eV from the conduction-band bottom by a hydrogen-like model (shallow, under 0.01 eV from the conduction-band bottom by a hydrogen-like model). The defect's formation energy in mid-gap is −0.22 eV (−0.18 eV). A shallow level comes from our DFT code's own mass, but the search for a deeper state wasn't repeated.", "VASP finds no acceptor level, and the states that our DFT code repeated give none. A shallow level is a hydrogen-like estimate from our DFT code's own mass, and the search for a deeper state wasn't repeated."], "run_times": {"this_calculation": ["Our DFT code, r²SCAN+rVV10 single point, 2 runs (54 atoms, 1 k-point): 15 s and 48 s (charged cell) on 4 vCPUs (AMD EPYC).", "pydefect, finite-size charge corrections: 2 s on 4 vCPUs (AMD EPYC).", "Our DFT code, r²SCAN+rVV10 single point with band energies, 2 runs (2 atoms, 7×7×7 k-mesh): 4 s (bands at 26 k-points) and 5 s (bands at 4 k-points) on 4 vCPUs (AMD EPYC).", "Together these used 4.9 vCPU-minutes."]}}], "notes_on_the_results": {"notes": ["Aligned by the mean electrostatic potential, HSE06's valence-band top lies 0.13 eV below r²SCAN+rVV10's, and its conduction-band bottom 0.01 eV above r²SCAN+rVV10's, whose gap is 1.02 eV with the supercell's settings. These values leave out spin–orbit coupling, which narrows the ground state's gap by 0.93 eV. Unless it is said below, a deep level stays put while those edges move, so its depth changes by that edge's shift.", "The level (+1/0) is shallow: no deeper state of its electron was found by a search that began in PBEsol, and a hydrogen-like model with a calculated band mass of 0.18 free-electron masses binds it by under 0.01 eV.", "At a charge of +1, it has 6 Te at 3.06 to 3.09 Å, where Pb had 6 Te at 3.25 Å.", "The 4f electrons of Tm are held in the core, so any band edge, level or trapping that they would bring is left out. At a charge of −1 the extra electrons spread widely from each of the search's usual starting structures that settled in PBEsol, whose conduction band lies too low. So three distorted starting structures were relaxed again at a k-point where that band lies 0.48 eV higher. None gave a settled structure with those electrons localised in the gap. A DX centre isn't ruled out.", "With the Fermi level less than 0.76 eV above the valence-band top its energy is below zero, so it would form until it had pushed the Fermi level back.", "Places off the site weren't searched at a charge of +1, and so small an ion may lie lower at one. Only the nearest neighbours are listed, so longer bonds may be left out.", "The remaining notes are on the crystal's structure and ground state.", "The crystal's relaxation began in space group Pnma with 8 atoms in the primitive cell, and ended within 0.03 Å of the higher symmetry of space group Fm-3m."]}, "run_times": {"this_property": ["Our DFT code, r²SCAN single point, 2 runs (2 atoms): 5 s (5×5×5 k-mesh) and 5 s (8×8×8 k-mesh) on 4 vCPUs (AMD EPYC).", "Our DFT code, r²SCAN single point with band energies, 3 runs (2 atoms): from 5 s (7×7×7 k-mesh, bands at 4 k-points) to 6 s (5×5×5 k-mesh, bands at 13 k-points) on 4 vCPUs (AMD EPYC), summing to 17 s.", "Our DFT code, HSE06 single point with band energies (2 atoms, 6×6×6 k-mesh, bands at 1 k-point): 8 s on 16 vCPUs (AMD EPYC).", "Our DFT code, r²SCAN DFPT Γ-point phonons, permittivity and Born charges with their ground state (2 atoms, 7×7×7 k-mesh, 11×11×11 k-mesh for the density and further k-points of its own for the field's response): 56 s on 4 vCPUs (AMD EPYC).", "Our DFT code, r²SCAN DFPT Γ-point phonons with their ground state (2 atoms, 11×11×11 k-mesh): 16 s on 4 vCPUs (AMD EPYC).", "pydefect, finite-size charge corrections, 6 runs: 2 s each on 4 vCPUs (AMD EPYC), summing to 12 s.", "Its runs, timed or not, include those on the perfect crystal, and any on an element, but not those behind its hull of competing phases."]}}